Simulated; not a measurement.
{"formula": "Ba3Cu11", "space_group": "Immm", "property": "electric field gradients and quadrupole couplings", "method": {"name": "r²SCAN", "program": "dft", "known_error": "In our tests on 74 crystals, 83 quadrupole couplings of various elements lay typically 10% from the measured ones, and within 25% four times in five, though small ones can be far off."}, "notes": ["The gradients are for atoms at rest. Vzz is the tensor's principal value of largest size. A coupling is the size of eQVzz/h, for the isotope's tabulated quadrupole moment Q (Stone, IAEA, INDC(NDS)-0833, 2021). A site's number counts its element's sites in the structure's order."], "caution": "Some of these results are doubtful; see the notes after them.", "values": {"sites": {"Ba1": {"Vzz_1e21_V_per_m2": -15.6, "asymmetry": 0.53, "isotope": "137Ba", "quadrupole_coupling_size_MHz": 89.1, "highest_NQR_line_MHz": 46.6}, "Ba2": {"Vzz_1e21_V_per_m2": -9.26, "asymmetry": 0.71, "isotope": "137Ba", "quadrupole_coupling_size_MHz": 52.8, "highest_NQR_line_MHz": 28.5}, "Cu1": {"Vzz_1e21_V_per_m2": -6.77, "asymmetry": 0.25, "Vzz_axis": "along b", "isotope": "63Cu", "quadrupole_coupling_size_MHz": 36.0, "highest_NQR_line_MHz": 18.2}, "Cu2": {"Vzz_1e21_V_per_m2": 4.26, "asymmetry": 0.01, "Vzz_axis": "along b", "isotope": "63Cu", "quadrupole_coupling_size_MHz": 22.7, "highest_NQR_line_MHz": 11.3}, "Cu3": {"Vzz_1e21_V_per_m2": 5.87, "asymmetry": 0.29, "Vzz_axis": "at 78° to its shortest bond (to Cu)", "isotope": "63Cu", "quadrupole_coupling_size_MHz": 31.2, "highest_NQR_line_MHz": 15.8}, "Cu4": {"Vzz_1e21_V_per_m2": 7.17, "asymmetry": 0.14, "Vzz_axis": "along b", "isotope": "63Cu", "quadrupole_coupling_size_MHz": 38.2, "highest_NQR_line_MHz": 19.1}}}, "structure": {"cell": {"a": 4.184, "b": 10.46, "c": 12.37}, "sites": [["Ba", "2a", 0, 0, 0], ["Ba", "4i", 0, 0, 0.3038], ["Cu", "2d", 0.5, 0, 0.5], ["Cu", "4h", 0, 0.2269, 0.5], ["Cu", "8l", 0, 0.2855, 0.1018], ["Cu", "8l", 0, 0.2859, 0.3035]], "relaxed_in": "r²SCAN", "starting_structure": "a guess, made by putting other elements into a known structure and scaling its cell"}, "ground_state": {"method": "r²SCAN", "program": "dft", "energy_above_hull_meV_per_atom": 43, "magnetic_order": "none"}, "notes_on_the_results": {"notes": ["By Löwdin's projections, Cu1's d orbitals hold 9.80 electrons, and dxy + dx²−y² − (dxz + dyz)/2 − dz² is +0.01, with z along the axis of Vzz; Cu3's d orbitals hold 9.78 electrons, and dxy + dx²−y² − (dxz + dyz)/2 − dz² is −0.01, with z along the axis of Vzz; Cu4's d orbitals hold 9.79 electrons, and dxy + dx²−y² − (dxz + dyz)/2 − dz² is −0.02, with z along the axis of Vzz. These counts move charge from anions to cations, so they compare only between sites with like neighbours, and to about 0.03 electron. A positive imbalance makes Vzz more positive, but uneven p orbitals, which aren't counted, often outweigh it.", "At Ba1 and Ba2, a coarser mesh of k-points may change the gradient by up to a quarter, or by 0.04 × 10²¹ V/m² where it is small.", "The remaining notes are on the crystal's structure and ground state.", "The crystal's relaxation moved far from the starting structure."]}, "run_times": {"this_property": ["r²SCAN single point with electric field gradients, 2 runs (14 atoms): 11 s (324 k-points) and 28 s (768 k-points) on 16 vCPUs (AMD EPYC).", "r²SCAN single point (14 atoms, 324 k-points): 28 s on 16 vCPUs (AMD EPYC).", "Together these used 18 vCPU-minutes."]}}